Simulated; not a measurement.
{"formula": "SrRh2Si2", "space_group": "Fddd", "property": "Bader charges", "method": {"name": "r²SCAN, with Bader's analysis of the density", "program": "our DFT code", "known_error": "In our tests on over 100 crystals, our DFT code's and VASP's mean charges of an element differed by 0.01 e in the median, and by about 0.3 e at most, in perchlorates, where our DFT code's match a calculation with all the electrons."}, "notes": ["A Bader charge is not an oxidation state: in a salt it's usually smaller, and in an alloy it also counts how the atoms share the space.", "Our own script averages the atoms' charges, and gives any maximum of the density on a bond between two like atoms of a non-metal or metalloid to those atoms.", "Electrons between the atoms, as in an electride, count as an atom's unless the density has a maximum there."], "structure": {"origin_choice": 2, "cell": {"a": 6.043, "b": 10.112, "c": 12.563}, "sites": [["Sr", "8a", 0.125, 0.125, 0.125], ["Rh", "16g", 0.125, 0.125, 0.5051], ["Si", "16f", 0.125, 0.444, 0.125]], "relaxed_in": "r²SCAN", "starting_structure": "a calculated one from the Alexandria database"}, "values": {"mean_charges_e": {"Sr": 1.44, "Rh": -1.28, "Si": 0.55}, "mean_basin_volumes_Å3": {"Sr": 18.4, "Rh": 22.7, "Si": 16.1}}, "ground_state": {"method": "r²SCAN", "program": "our DFT code", "energy_above_hull_meV_per_atom": 30, "magnetic_order": "none"}, "notes_on_the_results": {"notes": ["The remaining notes are on the crystal's structure and ground state.", "The crystal lies 30 meV per atom above another structure of this formula, one built by analogy with a form of SrRh₂Ge₂, in space group I4/mmm."]}, "run_times": {"this_property": ["Our DFT code, r²SCAN single point with Bader charges (10 atoms, 525 k-points): 48 s on 4 vCPUs (AMD EPYC)."]}}